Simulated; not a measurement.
{"formula": "Rb3BAs2", "space_group": "C2/c", "property": "Seebeck coefficient against doping and temperature", "of": {"carriers": "holes"}, "method": {"name": "Boltzmann equation at a constant relaxation time, on HSE06's bands with spin–orbit coupling, as our own script fitted them to its levels and r²SCAN's", "program": "The DFT code and BoltzTraP2 26.3.1", "known_error": "In our only tests with gaps over 1 eV in r²SCAN, on three oxides and TiCoSb, whose gaps reach 2.2 eV, it fell short of all 14 measured coefficients, typically by a third. Our checks add no k-points between the lines that a note describes, so a value can occasionally be off by several times what they show, above all where many bands cross near an edge, as in a supercell."}, "notes": ["Each mass is that of one parabolic band with as many holes and the same conductivity or Seebeck coefficient.", "The values without an axis are for grains of all orientations side by side. In so low a symmetry the axes are the conductivity's principal ones, which are found anew at each doping and temperature.", "While one sign of carrier conducts, the coefficient depends on how the relaxation time changes with energy, and not on its length. The second set of values has scattering in proportion to the density of states, which in doped crystals missed measurements by more, nearly always falling short, and sometimes had the wrong sign.", "The highest power factor is sought among the dopings of 10¹⁷ to 10²¹ per cm³ that give the coefficient the carriers' own sign, and leave the Fermi level within 0.5 eV of the gap.", "Doping only moves the Fermi level in the static crystal's bands, which is crude at 10²¹ per cm³. Phonon drag and polarons are left out, and whether the crystal can be so doped or so heated isn't calculated.", "The remaining notes are on the crystal's structure and ground state.", "The gap in r²SCAN+rVV10 is typically 20 to 30% too narrow, by our tests."], "structure": {"cell": {"a": 9.693, "b": 9.356, "c": 9.621, "beta": 111.25}, "sites": [["Rb", "4e", 0, 0.1502, 0.25], ["Rb", "8f", 0.2058, 0.447, 0.9833], ["B", "4e", 0, 0.7833, 0.25], ["As", "8f", 0.126, 0.2201, 0.6421]], "relaxed_in": "r²SCAN+rVV10", "starting_structure": "a calculated one from the Materials Project"}, "values": {"net_doping_per_cm3": [1e+18, 1e+19, 1e+20, 1e+21], "seebeck_coefficient_microvolt_per_K": {"300 K": [578, 382, 197, 70], "600 K": [683, 485, 291, 118], "900 K": [735, 537, 340, 152]}, "seebeck_coefficient_with_scattering_by_density_of_states_microvolt_per_K": {"300 K": [513, 316, 132, 11], "600 K": [608, 410, 216, 52], "900 K": [666, 468, 272, 92]}, "seebeck_coefficient_by_axis_microvolt_per_K": {"best conducting": {"300 K": [565, 368, 186, 71], "600 K": [684, 486, 294, 118], "900 K": [735, 537, 340, 150]}, "second": {"300 K": [593, 396, 209, 72], "600 K": [682, 484, 288, 122], "900 K": [737, 539, 342, 159]}, "third": {"300 K": [582, 385, 200, 67], "600 K": [682, 484, 289, 114], "900 K": [732, 534, 336, 148]}}, "conductivity_over_relaxation_time_1e18_per_ohm_m_s": {"300 K": [0.014, 0.14, 1.3, 10], "600 K": [0.011, 0.11, 1.0, 8.2], "900 K": [0.0082, 0.082, 0.8, 6.6]}, "conductivity_over_relaxation_time_by_axis_1e18_per_ohm_m_s": {"best conducting": {"300 K": [0.017, 0.17, 1.6, 12], "600 K": [0.012, 0.12, 1.2, 9.7], "900 K": [0.0094, 0.094, 0.92, 7.7]}, "second": {"300 K": [0.013, 0.13, 1.3, 9.4], "600 K": [0.011, 0.11, 1.1, 8.0], "900 K": [0.0082, 0.082, 0.8, 6.6]}, "third": {"300 K": [0.012, 0.12, 1.1, 8.8], "600 K": [0.0092, 0.092, 0.89, 6.9], "900 K": [0.0069, 0.069, 0.67, 5.5]}}, "fermi_level_below_the_valence_band_top_eV": {"300 K": [-0.11, -0.05, 0.02, 0.14], "600 K": [-0.28, -0.16, -0.04, 0.12], "900 K": [-0.49, -0.31, -0.13, 0.08]}, "conductivity_mass_in_electron_masses": {"300 K": [2.0, 2.0, 2.1, 2.8], "600 K": [2.6, 2.6, 2.7, 3.4], "900 K": [3.4, 3.5, 3.5, 4.3]}, "seebeck_mass_in_electron_masses": {"300 K": [1.9, 1.9, 2.0, 2.4], "600 K": [2.2, 2.2, 2.2, 2.2], "900 K": [2.2, 2.2, 2.2, 2.1]}, "highest_power_factor_over_relaxation_time_1e10_W_per_m_K2_s": {"300 K": 6.1, "600 K": 13, "900 K": 16}, "doping_at_that_power_factor_per_cm3": {"300 K": 4e+20, "600 K": 5e+20, "900 K": 7e+20}, "seebeck_coefficient_at_that_power_factor_microvolt_per_K": {"300 K": 115, "600 K": 166, "900 K": 182}, "gap_of_these_bands_eV": 2.05}, "ground_state": {"method": "r²SCAN+rVV10", "program": "dft", "energy_above_hull_meV_per_atom": 0, "magnetic_order": "none"}, "notes_on_the_results": {"notes": ["The bands are r²SCAN's, corrected by a fit to HSE06's own levels at 36 k-points. Near the edges the fit misses a point that is left out of it by about 3 meV, on average.", "The bands have a gap of 2.05 eV, against a gap of 1.84 eV in r²SCAN with spin–orbit coupling.", "Within 0.3 eV of their top, the valence bands have maxima at the zone-boundary point k = (0, 1, 0) (one valley) and at the zone-boundary point k = (0, 1, 0) (one valley, 0.18 eV lower). Here k is in the reciprocal axes of the conventional cell. Valleys with a barrier of under 15 meV between them count as one. Where two bands cross, the interpolation can make the crossing look like a valley.", "The sums count the calculated bands' states within 1.2 eV of the band edges, with BoltzTraP2's limit on the Fermi function's argument (fd._FD_XMAX) set to 60. For the second set, our script finds the mean squared velocity at each energy in bins of 0.005 meV, on up to eight randomly shifted k-meshes.", "BoltzTraP2 interpolated the bands from 682 k-points that symmetry leaves distinct, and misses further points near the edges by about 1 meV. The crystal's lattice planes lie up to 9.0 Å apart, so each k-point near a band edge was put on a line of 12 across the zone, at right angles to those planes. As a check, the sums were repeated with lines of half as many, and with a Fourier series that is smoother from one line to the next, each time with other random shifts. That changes the given tables of Seebeck coefficients and conductivities by 4% or less, with a coefficient's size taken as at least 86 μV/K and at most 500."]}, "run_times": {"this_property": ["r²SCAN single point, 2 runs (12 atoms): 12 s (30 k-points) and 21 s (96 k-points) on 4 vCPUs (AMD EPYC).", "r²SCAN single point with band energies (12 atoms, 30 k-points, bands at 72 k-points): 11 s on 16 vCPUs (AMD EPYC).", "r²SCAN single point with band energies, 2 runs (12 atoms, 30 k-points): 12 s (bands at 15 k-points) and 16 s (bands at 20 k-points) on 4 vCPUs (AMD EPYC).", "r²SCAN+SOC single point with band energies, 7 runs (12 atoms, 30 k-points): from 13 s (bands at 6 k-points) to 57 s (bands at 84 k-points) on 16 vCPUs (AMD EPYC), summing to 3.9 min.", "Gaussian-process model of a hybrid's correction to the bands, 3 runs: 2 s each on 4 vCPUs (Intel Xeon), summing to 6 s.", "HSE06+SOC single point with band energies, 2 runs (12 atoms, 12 k-points, light settings): 2.2 min (bands at 12 k-points) and 2.5 min (bands at 18 k-points) on 16 vCPUs (AMD EPYC).", "r²SCAN+SOC single point with band energies, 4 runs (12 atoms, 30 k-points): from 52 s (bands at 119 k-points) to 3.1 min (bands at 118 k-points) on 16 vCPUs (Intel Xeon), summing to 6.5 min.", "BoltzTraP2, band interpolation and Boltzmann transport, 3 runs (12 atoms, 8 bands): from 12 s (481 irreducible k-points) to 13 s (682 irreducible k-points) on 4 vCPUs (AMD EPYC), summing to 37 s.", "BoltzTraP2, band interpolation and search for valleys (12 atoms, 8 bands, 215 irreducible k-points): 4 s on 4 vCPUs (AMD EPYC).", "Together these used 4.2 vCPU-hours."]}}